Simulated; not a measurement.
{"formula": "PbTiO3", "space_group": "P2_1/m", "property": "one free layer's structure and bands, and the energy to peel it off the crystal", "method": {"name": "r²SCAN+rVV10, with HSE06 for the gap that is marked so", "program": "dft", "known_error": "In our tests its exfoliation energies lay within the wide scatter of measurements for three crystals and 35% under the one measurement for a fourth, the gaps of 11 monolayers were on average a fifth narrower than tunnelling spectra give on a substrate (which itself narrows them), and the ionisation energies of three dichalcogenides were within 0.15 eV of the usual values on a substrate, so that with the narrow gaps their affinities came out 0.4 to 0.6 eV too large, while wide-gap BN's ionisation energy was 1.5 eV too small. Those tests were all without HSE06."}, "notes": ["X lies along the layer's a, and Y along its b.", "Here k is in the reciprocal vectors of the layer's cell.", "The layer's other figures leave out spin–orbit coupling.", "The layer was relaxed with about 14 Å of vacuum between its images, keeping its symmetry, and wasn't tested for distortions or unstable vibrations. Its cell is converged to about 0.3% by its stress, with any steps made between relaxations in fixed cells.", "The space group and the ground state are the bulk crystal's, as are the sizes of the errors in the later notes, though their warnings about the method hold for the layer too.", "The remaining notes are on the crystal's structure and ground state.", "The gap in r²SCAN+rVV10 is typically 20 to 30% too narrow, by our tests."], "caution": "Some of these results are doubtful; see the notes after them.", "values": {"exfoliation_energy_meV_per_Å2": 26.9, "exfoliation_energy_meV_per_atom": 59, "layer_band_gap_eV": 3.02, "layer_gap_is_direct": false, "layer_least_direct_gap_eV": 3.18, "layer_valence_top_at": "a point near k = (0.5, 0.48)", "layer_conduction_bottom_at": "a point 0.5 of the way from Γ to X", "layer_band_gap_hse06_eV": 4.07, "layer_band_gap_with_spin_orbit_eV": 3.01, "layer_ionisation_energy_eV": 5.09, "layer_electron_affinity_eV": 2.07, "layer_magnetic_order": "none", "layer_thickness_between_outermost_nuclei_Å": 4.43, "layer_strain_when_freed_percent": {"least": -0.6, "greatest": -0.2}, "layer_spacing_in_the_crystal_Å": 6.3, "shortest_contact_between_layers_Å": 3.3}, "structure": {"free_layer": {"layer_group_in_its_standard_setting": "pmma", "cell": {"a": 3.75, "b": 5.841, "gamma": 90.0}, "columns": ["element", "x", "y", "height_Å"], "atoms": [["Pb", 0.5, 0.75, -2.214], ["Pb", 0.5, 0.25, 2.214], ["Ti", 0.0, 0.25, -0.404], ["Ti", 0.0, 0.75, 0.404], ["O", 0.0, 0.5143, -1.397], ["O", 0.0, 0.9857, -1.397], ["O", 0.5, 0.25, -0.005], ["O", 0.5, 0.75, 0.005], ["O", 0.0, 0.0143, 1.397], ["O", 0.0, 0.4857, 1.397]], "relaxed_in": "r²SCAN+rVV10"}, "bulk_crystal": {"cell": {"a": 3.758, "b": 5.874, "c": 6.321, "beta": 95.09}, "sites": [["Pb", "2e", 0.0807, 0.25, 0.356], ["Ti", "2e", 0.5022, 0.25, 0.9393], ["O", "2e", 0.0045, 0.25, 0.999], ["O", "4f", 0.469, 0.5114, 0.7778]], "relaxed_in": "r²SCAN+rVV10", "starting_structure": "a calculated one from the Alexandria database"}}, "ground_state": {"method": "r²SCAN+rVV10", "program": "dft", "energy_above_hull_meV_per_atom": 96, "magnetic_order": "none"}, "notes_on_the_results": {"notes": ["Where the edges lie is less sure than the gap, since other valleys may come close.", "In HSE06, by the DFT code, at the same positions and without spin–orbit coupling, the layer's gap is 4.07 eV, indirect by 0.15 eV. The crystal's gap in HSE06 is 3.78 eV.", "In the DFT code's r²SCAN+rVV10, the layer's gap is 3.01 eV with spin–orbit coupling and 3.02 eV without.", "The shortest contact between the crystal's layers is Pb–O, which may be partly a chemical bond, unlike those in the van der Waals crystals of our tests.", "The remaining notes are on the crystal's structure and ground state.", "The crystal lies 96 meV per atom above another structure of this formula, a measured one (COD 2107521) in space group P4mm."]}, "run_times": {"this_property": ["r²SCAN+rVV10 single point, 9 runs (10 atoms): from 11 s (120 k-points) to 16 s (24 k-points, cell with vacuum) on 4 vCPUs (Intel Xeon), summing to 1.9 min.", "r²SCAN+rVV10 relaxation in a fixed cell, 4 runs (10 atoms, 24 k-points, cell with vacuum): from 6 s (5 steps) to 9 s (6 steps) on 16 vCPUs, summing to 30 s.", "r²SCAN+rVV10 single point with band energies, 4 runs (10 atoms, 24 k-points, cell with vacuum): from 9 s to 15 s (both of those: bands at 51 k-points) on 16 vCPUs, summing to 44 s.", "r²SCAN+rVV10 single point with band energies, 2 runs (10 atoms, 24 k-points, bands at 32 k-points, cell with vacuum): 23 to 25 s each on 4 vCPUs (Intel Xeon).", "HSE06 single point with band energies, 2 runs (10 atoms, bands at 4 k-points): 11 s (18 k-points, cell with vacuum) and 11 s (72 k-points) on 16 vCPUs (AMD EPYC).", "r²SCAN+rVV10+SOC single point with band energies (10 atoms, 16 k-points, bands at 15 k-points, cell with vacuum): 9 s on 16 vCPUs (Intel Xeon).", "Together these used 39 vCPU-minutes."]}}